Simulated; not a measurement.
{"formula": "Ba2Pd6ZnP", "space_group": "R-3m", "property": "Bader charges", "method": {"name": "r²SCAN, with Bader's analysis of the density", "program": "our DFT code", "known_error": "In our tests on over 100 crystals, our DFT code's and VASP's mean charges of an element differed by 0.01 e in the median, and by about 0.3 e at most, in perchlorates, where our DFT code's match a calculation with all the electrons."}, "notes": ["A Bader charge is not an oxidation state: in a salt it's usually smaller, and in an alloy it also counts how the atoms share the space.", "Our own script averages the atoms' charges, and gives any maximum of the density on a bond between two like atoms of a non-metal or metalloid to those atoms.", "Electrons between the atoms, as in an electride, count as an atom's unless the density has a maximum there."], "values": {"mean_charges_e": {"Ba": 1.33, "Pd": -0.45, "Zn": 0.21, "P": -0.18}, "mean_basin_volumes_Å3": {"Ba": 26.5, "Pd": 21.3, "Zn": 15.3, "P": 15.2}}, "structure": {"cell": {"a": 6.45, "c": 17.607}, "sites": [["Ba", "6c", 0, 0, 0.2832], ["Pd", "18h", 0.1407, 0.8593, 0.1147], ["Zn", "3a", 0, 0, 0], ["P", "3b", 0, 0, 0.5]], "relaxed_in": "r²SCAN", "starting_structure": "a calculated one from the Alexandria database"}, "ground_state": {"method": "r²SCAN", "program": "our DFT code", "energy_above_hull_meV_per_atom": 57, "magnetic_order": "none"}, "notes_on_the_results": {"notes": ["The remaining notes are on the crystal's structure and ground state.", "The crystal's relaxation began in space group C2/m with 10 atoms in the primitive cell, and ended within 0.03 Å of the higher symmetry of space group R-3m."]}, "run_times": {"this_property": ["Our DFT code, r²SCAN single point with Bader charges (10 atoms, 420 k-points): 21 s on 16 vCPUs (AMD EPYC)."]}}